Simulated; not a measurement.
{"formula": "CsPrS2", "space_group": "R-3m", "property": "Bader charges", "method": {"name": "r²SCAN+rVV10, with Bader's analysis of the density", "program": "our DFT code", "known_error": "In our tests on ten compounds of lanthanides with 4f in the core, our DFT code's charge on the lanthanide was 0.03 to 0.08 e higher than VASP's, and no other element's differed by more."}, "notes": ["A Bader charge is not an oxidation state: in a salt it's usually smaller, and in an alloy it also counts how the atoms share the space.", "Our own script averages the atoms' charges, and gives any maximum of the density on a bond between two like atoms of a non-metal or metalloid to those atoms.", "The remaining notes are on the crystal's structure and ground state.", "Pr is calculated as trivalent, with its 4f electrons held in the core, so their moment and levels are left out. Its PAW file is pslibrary's, regenerated with an added f projector that was set by agreement with VASP.", "The gap in r²SCAN+rVV10 is usually too narrow, but the 4f levels that are left out, above all Pr's and Tb's, can really lie inside a wide gap, and make the real one narrower still."], "structure": {"cell": {"a": 4.242, "c": 24.194}, "sites": [["Cs", "3a", 0, 0, 0], ["Pr", "3b", 0, 0, 0.5], ["S", "6c", 0, 0, 0.23]], "relaxed_in": "r²SCAN+rVV10", "starting_structure": "a calculated one from the Materials Project"}, "values": {"mean_charges_e": {"Cs": 0.79, "Pr": 1.97, "S": -1.38}, "mean_basin_volumes_Å3": {"Cs": 36.9, "Pr": 20.2, "S": 34.3}}, "ground_state": {"method": "r²SCAN+rVV10", "program": "our DFT code", "energy_above_hull_meV_per_atom": 0, "magnetic_order_without_4f_moments": "none"}, "run_times": {"this_property": ["Our DFT code, r²SCAN+rVV10 single point with Bader charges (4 atoms, 392 k-points): 9 s on 4 vCPUs (AMD EPYC)."]}}